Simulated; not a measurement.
{"film": "amorphous GeSe₂", "gas": "H₂S", "bond": "Se–Se", "reaction": "Se–Se + H₂S → Se–SH + H–Se", "method": "Plane-wave PAW DFT in VASP 6.6.1, at Γ, in fixed periodic cells with one molecule and no spin. The learned potential PET-MAD, with D3(BJ), proposed paths from each bond's roomiest sides, chose the bonds that DFT repeats, and chose the optimiser's steps. r²SCAN+rVV10 converged every minimum and saddle on its own forces at 400 eV, and relaxed down both sides of each saddle. Vibrations, and the energies that an outcome or a doubt quotes, are also at those settings. The other energies are single points at those structures, at 600 eV and with harder PAW datasets for most non-metals, in r²SCAN+rVV10, r²SCAN, rev-vdW-DF2 and PBE0-D3(BJ), of which the last three may prefer other structures. The top and the products were also tried as a triplet and with opposed spins, in r²SCAN+rVV10.", "cells": "The film is modelled by 6 periodic cells, with no surface, which were chosen from 10 for a low energy and a wide gap. First a learned NEP potential quenched them from the melt at a median of about 0.5 K/ps under 0.3 GPa, and the learned PET-MAD-S 1.6 annealed those. r²SCAN, in an earlier build of our DFT code, then aged each by keeping whichever of over 100 local disturbances lowered it, and r²SCAN+rVV10 relaxed it to zero stress. This record uses 5 of them, with their atoms relaxed again in VASP.", "atoms_in_a_cell": {"Ge": 34, "Se": 68}, "check_against_measurements": "These reactions missed our check against the literature, which is thin, and covers only H₂O and H₂ at Si–O, Ge–O, Si–Si and Si–N. With zero-point energies, r²SCAN+rVV10's lowest energies of reaction were 0.5 to 1.6 eV under four measured enthalpies, in silica, a sodium silicate and amorphous silicon, with one sign right. That mean error of 1.1 eV, or 530% of their size, misses both our first mark of 35% and the looser 0.3 eV that replaced it. Looking afterwards, we found each measured value between our lowest and typical ones, so these quickly made cells' most strained bonds are probably weaker than those that such measurements see. Only two of three measured orders were right, as H₂ came out harder to free from silicon than from its nitride. Two barriers met their mark of 25% on average, which says little: H₂'s release from silicon was 36% too high, and SiO₂'s typical barrier for H₂O matched a value that a model only extrapolates from the growth of cracks.", "known_errors": "In 14 such reactions of small molecules, all four functionals put the top too low against CCSD(T), by 0.16 to 0.23 eV on average (12 to 18%). So their agreement doesn't bound the error, and a rate may be 10³ to 10⁴ times too high at 25 °C, though tunnelling would raise the true one. Their energies of reaction were 0.03 to 0.05 eV off (4 to 8%). At 26 bonds in films, none of them a sulphide or selenide, our second DFT code agreed in r²SCAN+rVV10 to about 0.01 eV (1 to 2%). So did a 2×2×2 mesh, but for In₂O₃ and silicon's Si–Si, where it was 0.05 to 0.08 eV higher (3 to 13%). The search can miss the molecule's lowest pose near a bond, which leaves a barrier too low. The rest is by the learned potential. In a cell twice as wide, tops moved by 0.05 eV on average (3%) and products by 0.08 eV (13%), mostly down. The choice of random bonds leaves a typical value unsure by about 0.2 eV (11% of a top, and 27% of an energy of reaction), and a lowest value depends on these cells' few most strained bonds. In eight cases of silicon's compounds with no metal, a search with twice the effort moved no lowest or median top or energy of reaction by over 0.07 eV (7% of their mean size).", "definitions": "The molecule H–Y splits across one of the film's bonds M–X, to give M–Y and X–H. Here M is Se, X is Se, and Y is the molecule's S. Energies over the free gas include the strain of making room in a cell of fixed volume, which a surface would spare, and which can outweigh the bonds' own energies in a dense film or for a large molecule. The molecule reacts alone, inside the film. A second molecule, a surface, a charge or a radical can lower the barrier greatly. Other reactions, as where H goes to an atom that isn't bonded to M, weren't searched, and may be easier or end lower. These products too may lie lower once they have moved further apart. The top is the path's highest saddle, and the barrier counts from the lowest minimum found before it, which is usually the intact molecule near the bond or bound to M. Its way through the film to that minimum isn't included, and may be the slower step. The potential also proposed other forms of the molecule and of the products near the path's two ends, and the ways between those and the path weren't followed. The energy of reaction is that of the products' lowest form found. Where the film relaxed lower once the gas was taken away, energies count from that. Rates are for one bond, by harmonic transition-state theory, with no tunnelling or back reaction. Only the molecule, M, X and X's own H vibrate, none more softly than 60 cm⁻¹. A prefactor goes with the barrier as given, and so holds the zero-point term. The rate at 1 bar is the rate once there times the chance that a molecule is there, in equilibrium with an ideal gas, and free energies have each gas at 1 bar. The film needn't last at these temperatures.", "search": "The cells have 32 such bonds, counting each from both ends. The potential searched 30 at random, and 2 more whose tops or products were their cell's lowest in a quicker look at the rest. At the random ones it found a saddle at 14, products that didn't last at 7, other bonds reacting too or instead at 6, no path at 2 and the molecule splitting at another bond first at 1. Those counts aren't DFT's.", "summary_eV": {"the lowest top over the free gas": {"r²SCAN+rVV10": 0.72, "r²SCAN": 1.01, "rev-vdW-DF2": 0.6, "PBE0-D3(BJ)": 0.73, "note": "The path's stretches weren't all joined by saddles' own descents, so it may have a further hump."}, "the barrier at the bond with the lowest top": {"r²SCAN+rVV10": 1.2, "r²SCAN": 1.19, "rev-vdW-DF2": 1.09, "PBE0-D3(BJ)": 1.31, "note": "The path's stretches weren't all joined by saddles' own descents, so it may have a further hump."}, "the lowest energy of reaction": {"r²SCAN+rVV10": -0.08, "r²SCAN": 0.22, "rev-vdW-DF2": -0.04, "PBE0-D3(BJ)": -0.2}, "a typical top over the free gas": {"r²SCAN+rVV10": 1.44, "r²SCAN": 1.78, "rev-vdW-DF2": 1.07, "PBE0-D3(BJ)": 1.51, "note": "It's over 3 bonds. The potential found a path of this reaction's own at only 14 of 30 random bonds. A doubt at one of them: The path's stretches weren't all joined by saddles' own descents, so it may have a further hump. The path's own end is only 0.18 eV under its top, so the way on to the products' lowest form may pass higher. A doubt at one of them: The path's stretches weren't all joined by saddles' own descents, so it may have a further hump."}, "a typical barrier": {"r²SCAN+rVV10": 1.75, "r²SCAN": 1.77, "rev-vdW-DF2": 1.39, "PBE0-D3(BJ)": 1.9, "note": "It's over 3 bonds. The potential found a path of this reaction's own at only 14 of 30 random bonds. A doubt at one of them: The path's stretches weren't all joined by saddles' own descents, so it may have a further hump. The path's own end is only 0.18 eV under its top, so the way on to the products' lowest form may pass higher. A doubt at one of them: The path's stretches weren't all joined by saddles' own descents, so it may have a further hump."}, "a typical energy of reaction": {"r²SCAN+rVV10": 0.21, "r²SCAN": 0.54, "rev-vdW-DF2": 0.18, "PBE0-D3(BJ)": 0.11, "note": "It's over 3 bonds. The potential found a path of this reaction's own at only 14 of 30 random bonds."}}, "methods_agree_on": {"the sign of the lowest energy of reaction": false, "the sign of a typical energy of reaction": true, "the order of the bonds' tops": true, "the order of their energies of reaction": true}, "bonds": [{"cell": 1, "atoms_M_and_X": [42, 64], "chosen_for": "a low top and low products", "outcome": "The path has one saddle. The products' lowest form is 0.19 eV under the path's own end.", "over_the_free_gas_and_the_bare_film_eV": {"before the top": {"r²SCAN+rVV10": -0.48, "r²SCAN": -0.18, "rev-vdW-DF2": -0.49, "PBE0-D3(BJ)": -0.58}, "top": {"r²SCAN+rVV10": 0.72, "r²SCAN": 1.01, "rev-vdW-DF2": 0.6, "PBE0-D3(BJ)": 0.73}, "products": {"r²SCAN+rVV10": -0.08, "r²SCAN": 0.22, "rev-vdW-DF2": -0.04, "PBE0-D3(BJ)": -0.2}}, "barrier_eV": {"r²SCAN+rVV10": 1.2, "r²SCAN": 1.19, "rev-vdW-DF2": 1.09, "PBE0-D3(BJ)": 1.31}, "r²SCAN+rVV10": {"zero-point_energies_to_add_eV": {"before the top": 0.06, "top": 0.03, "products": 0.04}, "top's_imaginary_wavenumber_with_the_rest_of_the_film_held_per_cm": 27, "film_relaxed_lower_by_eV": 0.18, "bare_film": {"M's_neighbours_Å": "Se 2.34, Ge 2.42", "X's_neighbours_Å": "Se 2.34, Ge 2.41", "angles_at_X_from_M_degrees": [101], "distances_Å": {"M–X": 2.34}, "Bader_charges": {"M": -0.24, "X": -0.21}, "gap_at_Γ_eV": {"r²SCAN+rVV10": 1.25, "PBE0-D3(BJ)": 2.58}}, "before the top": {"distances_Å": {"M–X": 2.37, "M–Y": 3.08, "Y–H": 1.34, "X–H": 5.45}, "Bader_charges": {"M": -0.2, "X": -0.27, "Y": 0.05, "H": -0.02}, "Y's_neighbours_Å": "H 1.34, H 1.35", "gap_at_Γ_eV": {"r²SCAN+rVV10": 1.32, "PBE0-D3(BJ)": 2.59}}, "top": {"distances_Å": {"M–X": 3.4, "M–Y": 2.22, "Y–H": 1.36, "X–H": 4.88}, "Bader_charges": {"M": -0.05, "X": -0.6, "Y": -0.07, "H": 0.02}, "other_bonds_changed": {"made": {"Ge–Se(X)": 1, "Se–H": 1}, "parted": {"Ge–Se": 1, "S(Y)–H": 1}}, "gap_at_Γ_eV": {"r²SCAN+rVV10": 1.33, "PBE0-D3(BJ)": 2.5}}, "products": {"distances_Å": {"M–X": 3.21, "M–Y": 2.22, "Y–H": 5.69, "X–H": 1.48}, "Bader_charges": {"M": -0.1, "X": -0.17, "Y": -0.12, "H": -0.04}, "Y's_neighbours_Å": "H 1.35, Se 2.22", "gap_at_Γ_eV": {"r²SCAN+rVV10": 1.31, "PBE0-D3(BJ)": 2.62}}, "atoms_about_M_at_the_top_Å": "Se(M) 0.00 0.00 0.00; S(Y) -1.62 -1.09 1.06; Ge -1.26 1.93 -0.77; H(H) -1.11 -0.90 2.30; H -2.49 0.61 1.36; Se(X) 2.26 2.36 0.93; Ge 1.73 2.85 3.13; Se -1.38 -0.13 4.76; Ge 4.37 3.12 -0.47", "rates": {"25 °C": {"log10_prefactor_per_s": 12.4, "log10_rate_once_there_per_s": -7.9, "log10_rate_at_1_bar_per_s": -8.3, "its_range_over_the_methods": [-13.1, -6.4], "free_energy_of_reaction_eV": 0.38}, "400 °C": {"log10_prefactor_per_s": 11.9, "log10_rate_once_there_per_s": 2.9, "log10_rate_at_1_bar_per_s": -1.2, "its_range_over_the_methods": [-3.4, -0.3], "free_energy_of_reaction_eV": 0.9}, "900 °C": {"log10_prefactor_per_s": 11.7, "log10_rate_once_there_per_s": 6.5, "log10_rate_at_1_bar_per_s": 1.4, "its_range_over_the_methods": [0.1, 1.9], "free_energy_of_reaction_eV": 1.54}}}, "doubts": ["Some of these results are doubtful; see the notes after them."], "notes_on_the_results": {"doubts": ["The path's stretches weren't all joined by saddles' own descents, so it may have a further hump."]}}, {"cell": 1, "atoms_M_and_X": [51, 59], "chosen_for": "a low top", "no_result": "r²SCAN+rVV10 gave no result here. The search hadn't ended after 63 DFT calculations."}, {"cell": 1, "atoms_M_and_X": [59, 51], "chosen_for": "being typical", "no_result": "r²SCAN+rVV10 gave no result here. The search hadn't ended after 91 DFT calculations."}, {"cell": 1, "atoms_M_and_X": [66, 88], "chosen_for": "being typical", "outcome": "The path has 2 saddles. The barrier counts from another minimum of the molecule's, which lies 0.02 eV under the path's start. The products' lowest form is 0.95 eV under the path's own end. M and X are still bonded at the path's end, so any barrier to their parting isn't included.", "over_the_free_gas_and_the_bare_film_eV": {"before the top": {"r²SCAN+rVV10": -0.34, "r²SCAN": -0.02, "rev-vdW-DF2": -0.37, "PBE0-D3(BJ)": -0.46}, "top": {"r²SCAN+rVV10": 1.19, "r²SCAN": 1.53, "rev-vdW-DF2": 0.9, "PBE0-D3(BJ)": 1.29}, "products": {"r²SCAN+rVV10": 0.07, "r²SCAN": 0.4, "rev-vdW-DF2": -0.02, "PBE0-D3(BJ)": 0.01}}, "barrier_eV": {"r²SCAN+rVV10": 1.53, "r²SCAN": 1.56, "rev-vdW-DF2": 1.27, "PBE0-D3(BJ)": 1.75}, "r²SCAN+rVV10": {"zero-point_energies_to_add_eV": {"before the top": 0.04, "top": -0.02, "products": 0.05}, "top's_imaginary_wavenumber_with_the_rest_of_the_film_held_per_cm": 558, "each_step's_start,_saddle_and_end_over_the_path's_start,_at_the_search's_settings,_eV": [[0.0, 1.51, 1.17], [1.07, 1.47, 1.33]], "bare_film": {"M's_neighbours_Å": "Se 2.35, Ge 2.40", "X's_neighbours_Å": "Se 2.35, Ge 2.40", "angles_at_X_from_M_degrees": [94], "distances_Å": {"M–X": 2.35}, "Bader_charges": {"M": -0.22, "X": -0.22}, "gap_at_Γ_eV": {"r²SCAN+rVV10": 1.29, "PBE0-D3(BJ)": 2.59}}, "before the top": {"distances_Å": {"M–X": 2.35, "M–Y": 3.62, "Y–H": 1.35, "X–H": 3.64}, "Bader_charges": {"M": -0.22, "X": -0.2, "Y": 0.0, "H": -0.01}, "Y's_neighbours_Å": "H 1.35, H 1.35", "gap_at_Γ_eV": {"r²SCAN+rVV10": 1.3, "PBE0-D3(BJ)": 2.58}}, "top": {"distances_Å": {"M–X": 2.35, "M–Y": 3.63, "Y–H": 2.36, "X–H": 1.54}, "Bader_charges": {"M": -0.17, "X": 0.06, "Y": -0.36, "H": 0.09}, "gap_at_Γ_eV": {"r²SCAN+rVV10": 1.19, "PBE0-D3(BJ)": 2.42}}, "products": {"distances_Å": {"M–X": 3.73, "M–Y": 2.19, "Y–H": 3.09, "X–H": 1.48}, "Bader_charges": {"M": -0.09, "X": -0.14, "Y": -0.1, "H": -0.03}, "Y's_neighbours_Å": "H 1.36, Se 2.19", "gap_at_Γ_eV": {"r²SCAN+rVV10": 1.31, "PBE0-D3(BJ)": 2.58}}, "atoms_about_M_at_the_top_Å": "Se(M) 0.00 0.00 0.00; Se(X) 0.06 -1.49 1.81; Ge -0.05 2.13 1.13; H(H) -1.40 -1.21 2.19; S(Y) -3.02 -1.90 0.62; Ge 1.68 -0.05 3.22; Se -3.40 0.08 2.70; H -3.32 -2.91 1.46", "rates": {"25 °C": {"log10_prefactor_per_s": 13.5, "log10_rate_once_there_per_s": -12.4, "log10_rate_at_1_bar_per_s": -14.6, "its_range_over_the_methods": [-20.4, -9.7], "free_energy_of_reaction_eV": 0.56}, "400 °C": {"log10_prefactor_per_s": 12.9, "log10_rate_once_there_per_s": 1.4, "log10_rate_at_1_bar_per_s": -3.4, "its_range_over_the_methods": [-6.0, -1.2], "free_energy_of_reaction_eV": 1.12}, "900 °C": {"log10_prefactor_per_s": 12.8, "log10_rate_once_there_per_s": 6.2, "log10_rate_at_1_bar_per_s": 0.7, "its_range_over_the_methods": [-0.8, 1.9], "free_energy_of_reaction_eV": 1.81}}}, "doubts": ["Some of these results are doubtful; see the notes after them."], "notes_on_the_results": {"doubts": ["The path's stretches weren't all joined by saddles' own descents, so it may have a further hump.", "The path's own end is only 0.18 eV under its top, so the way on to the products' lowest form may pass higher."]}}, {"cell": 2, "atoms_M_and_X": [68, 55], "chosen_for": "a low top", "outcome": "The path has one saddle. The products' lowest form is 0.12 eV under the path's own end.", "over_the_free_gas_and_the_bare_film_eV": {"before the top": {"r²SCAN+rVV10": -0.23, "r²SCAN": 0.09, "rev-vdW-DF2": -0.27, "PBE0-D3(BJ)": -0.35}, "top": {"r²SCAN+rVV10": 1.3, "r²SCAN": 1.63, "rev-vdW-DF2": 1.09, "PBE0-D3(BJ)": 1.3}, "products": {"r²SCAN+rVV10": 0.66, "r²SCAN": 0.97, "rev-vdW-DF2": 0.64, "PBE0-D3(BJ)": 0.53}}, "barrier_eV": {"r²SCAN+rVV10": 1.53, "r²SCAN": 1.54, "rev-vdW-DF2": 1.36, "PBE0-D3(BJ)": 1.65}, "r²SCAN+rVV10": {"zero-point_energies_to_add_eV": {"before the top": 0.06, "top": 0.0, "products": 0.05}, "top's_imaginary_wavenumber_with_the_rest_of_the_film_held_per_cm": 60, "bare_film": {"M's_neighbours_Å": "Se 2.34, Ge 2.40", "X's_neighbours_Å": "Se 2.34, Ge 2.39", "angles_at_X_from_M_degrees": [102], "distances_Å": {"M–X": 2.34}, "Bader_charges": {"M": -0.22, "X": -0.22}, "gap_at_Γ_eV": {"r²SCAN+rVV10": 1.28, "PBE0-D3(BJ)": 2.39}}, "before the top": {"distances_Å": {"M–X": 2.33, "M–Y": 3.22, "Y–H": 1.34, "X–H": 4.75}, "Bader_charges": {"M": -0.22, "X": -0.19, "Y": 0.05, "H": -0.02}, "Y's_neighbours_Å": "H 1.34, H 1.34", "gap_at_Γ_eV": {"r²SCAN+rVV10": 1.29, "PBE0-D3(BJ)": 2.4}}, "top": {"distances_Å": {"M–X": 3.44, "M–Y": 2.58, "Y–H": 1.51, "X–H": 1.96}, "Bader_charges": {"M": -0.09, "X": -0.55, "Y": -0.1, "H": 0.18}, "other_bonds_changed": {"made": {"Se(M)–Se": 1}}, "gap_at_Γ_eV": {"r²SCAN+rVV10": 1.02, "PBE0-D3(BJ)": 2.23}}, "products": {"distances_Å": {"M–X": 3.37, "M–Y": 2.18, "Y–H": 4.1, "X–H": 1.5}, "Bader_charges": {"M": -0.08, "X": -0.21, "Y": -0.12, "H": -0.02}, "Y's_neighbours_Å": "H 1.36, Se 2.18", "gap_at_Γ_eV": {"r²SCAN+rVV10": 1.26, "PBE0-D3(BJ)": 2.43}}, "atoms_about_M_at_the_top_Å": "Se(M) 0.00 0.00 0.00; Ge -1.47 1.43 -1.43; S(Y) -1.30 0.12 2.22; Se 1.90 -0.58 -1.64; H(H) -1.95 -1.05 1.52; H -0.27 -0.62 2.69; Se(X) -2.67 -2.18 0.08; Ge -4.60 -1.50 1.01", "rates": {"25 °C": {"log10_prefactor_per_s": 12.6, "log10_rate_once_there_per_s": -13.3, "log10_rate_at_1_bar_per_s": -17.6, "its_range_over_the_methods": [-23.1, -14.0], "free_energy_of_reaction_eV": 1.16}, "400 °C": {"log10_prefactor_per_s": 11.8, "log10_rate_once_there_per_s": 0.4, "log10_rate_at_1_bar_per_s": -5.3, "its_range_over_the_methods": [-7.8, -3.7], "free_energy_of_reaction_eV": 1.74}, "900 °C": {"log10_prefactor_per_s": 11.6, "log10_rate_once_there_per_s": 5.0, "log10_rate_at_1_bar_per_s": -0.9, "its_range_over_the_methods": [-2.3, 0.0], "free_energy_of_reaction_eV": 2.46}}}}, {"cell": 4, "atoms_M_and_X": [44, 71], "chosen_for": "being typical", "outcome": "The path has 2 saddles. The barrier counts from another minimum of the molecule's, which lies 0.05 eV under the path's start. The products' lowest form is 0.06 eV under the path's own end.", "over_the_free_gas_and_the_bare_film_eV": {"before the top": {"r²SCAN+rVV10": -0.33, "r²SCAN": -0.01, "rev-vdW-DF2": -0.34, "PBE0-D3(BJ)": -0.38}, "top": {"r²SCAN+rVV10": 1.44, "r²SCAN": 1.78, "rev-vdW-DF2": 1.06, "PBE0-D3(BJ)": 1.55}, "products": {"r²SCAN+rVV10": 0.23, "r²SCAN": 0.55, "rev-vdW-DF2": 0.23, "PBE0-D3(BJ)": 0.11}}, "barrier_eV": {"r²SCAN+rVV10": 1.77, "r²SCAN": 1.79, "rev-vdW-DF2": 1.4, "PBE0-D3(BJ)": 1.93}, "r²SCAN+rVV10": {"zero-point_energies_to_add_eV": {"before the top": 0.06, "top": 0.03, "products": 0.05}, "top's_imaginary_wavenumber_with_the_rest_of_the_film_held_per_cm": 59, "each_step's_start,_saddle_and_end_over_the_path's_start,_at_the_search's_settings,_eV": [[0.0, 1.57, 1.46], [1.5, 1.73, 0.58]], "bare_film": {"M's_neighbours_Å": "Ge 2.36, Se 2.36", "X's_neighbours_Å": "Se 2.36, Ge 2.39", "angles_at_X_from_M_degrees": [101], "distances_Å": {"M–X": 2.36}, "Bader_charges": {"M": -0.23, "X": -0.23}, "gap_at_Γ_eV": {"r²SCAN+rVV10": 1.17, "PBE0-D3(BJ)": 2.36}}, "before the top": {"distances_Å": {"M–X": 2.35, "M–Y": 4.05, "Y–H": 1.35, "X–H": 4.89}, "Bader_charges": {"M": -0.22, "X": -0.24, "Y": 0.05, "H": -0.01}, "Y's_neighbours_Å": "H 1.35, H 1.35", "gap_at_Γ_eV": {"r²SCAN+rVV10": 1.18, "PBE0-D3(BJ)": 2.37}}, "top": {"distances_Å": {"M–X": 2.42, "M–Y": 3.39, "Y–H": 5.48, "X–H": 1.48}, "Bader_charges": {"M": -0.19, "X": 0.12, "Y": -0.27, "H": 0.01}, "other_bonds_changed": {"made": {"Se–S(Y)": 1}}, "gap_at_Γ_eV": {"r²SCAN+rVV10": 1.16, "PBE0-D3(BJ)": 2.33}}, "products": {"distances_Å": {"M–X": 3.32, "M–Y": 2.2, "Y–H": 5.02, "X–H": 1.49}, "Bader_charges": {"M": -0.1, "X": -0.22, "Y": -0.1, "H": -0.02}, "Y's_neighbours_Å": "H 1.35, Se 2.20", "gap_at_Γ_eV": {"r²SCAN+rVV10": 1.18, "PBE0-D3(BJ)": 2.35}}, "atoms_about_M_at_the_top_Å": "Se(M) 0.00 0.00 0.00; Ge 0.66 -1.13 -1.99; Se(X) -2.35 0.05 -0.56; H 1.78 -0.50 2.12; H(H) -2.76 -0.25 0.84; S(Y) 2.50 -1.55 1.69; Ge -2.61 -2.43 -1.33; Se 1.74 -2.54 3.99; Se -4.48 0.08 3.19", "rates": {"25 °C": {"log10_prefactor_per_s": 12.5, "log10_rate_once_there_per_s": -17.4, "log10_rate_at_1_bar_per_s": -20.0, "its_range_over_the_methods": [-25.8, -13.7], "free_energy_of_reaction_eV": 0.74}, "400 °C": {"log10_prefactor_per_s": 12.3, "log10_rate_once_there_per_s": -1.0, "log10_rate_at_1_bar_per_s": -6.1, "its_range_over_the_methods": [-8.6, -3.2], "free_energy_of_reaction_eV": 1.32}, "900 °C": {"log10_prefactor_per_s": 12.2, "log10_rate_once_there_per_s": 4.6, "log10_rate_at_1_bar_per_s": -1.1, "its_range_over_the_methods": [-2.6, 0.5], "free_energy_of_reaction_eV": 2.05}}}, "doubts": ["Some of these results are doubtful; see the notes after them."], "notes_on_the_results": {"doubts": ["The path's stretches weren't all joined by saddles' own descents, so it may have a further hump."]}}, {"cell": 4, "atoms_M_and_X": [71, 44], "chosen_for": "being typical", "outcome": "The path has 2 saddles.", "over_the_free_gas_and_the_bare_film_eV": {"before the top": {"r²SCAN+rVV10": -0.24, "r²SCAN": 0.08, "rev-vdW-DF2": -0.27, "PBE0-D3(BJ)": -0.34}, "top": {"r²SCAN+rVV10": 1.69, "r²SCAN": 2.04, "rev-vdW-DF2": 1.23, "PBE0-D3(BJ)": 1.68}, "products": {"r²SCAN+rVV10": 0.34, "r²SCAN": 0.66, "rev-vdW-DF2": 0.33, "PBE0-D3(BJ)": 0.21}}, "barrier_eV": {"r²SCAN+rVV10": 1.93, "r²SCAN": 1.95, "rev-vdW-DF2": 1.5, "PBE0-D3(BJ)": 2.02}, "r²SCAN+rVV10": {"zero-point_energies_to_add_eV": {"before the top": 0.06, "top": 0.04, "products": 0.05}, "top's_imaginary_wavenumber_with_the_rest_of_the_film_held_per_cm": 25, "each_step's_start,_saddle_and_end_over_the_path's_start,_at_the_search's_settings,_eV": [[0.0, 1.81, 1.76], [1.76, 1.92, 0.59]], "bare_film": {"M's_neighbours_Å": "Se 2.36, Ge 2.39", "X's_neighbours_Å": "Ge 2.36, Se 2.36", "angles_at_X_from_M_degrees": [98], "distances_Å": {"M–X": 2.36}, "Bader_charges": {"M": -0.23, "X": -0.23}, "gap_at_Γ_eV": {"r²SCAN+rVV10": 1.17, "PBE0-D3(BJ)": 2.36}}, "before the top": {"distances_Å": {"M–X": 2.36, "M–Y": 3.72, "Y–H": 1.35, "X–H": 2.81}, "Bader_charges": {"M": -0.26, "X": -0.24, "Y": 0.06, "H": -0.02}, "Y's_neighbours_Å": "H 1.35, H 1.35", "gap_at_Γ_eV": {"r²SCAN+rVV10": 1.18, "PBE0-D3(BJ)": 2.37}}, "top": {"distances_Å": {"M–X": 3.06, "M–Y": 2.18, "Y–H": 3.32, "X–H": 1.48}, "Bader_charges": {"M": 0.18, "X": -0.14, "Y": -0.12, "H": -0.04}, "other_bonds_changed": {"made": {"Se(M)–Se": 1}}, "gap_at_Γ_eV": {"r²SCAN+rVV10": 0.94, "PBE0-D3(BJ)": 2.08}}, "products": {"distances_Å": {"M–X": 3.63, "M–Y": 2.2, "Y–H": 3.27, "X–H": 1.47}, "Bader_charges": {"M": -0.08, "X": -0.16, "Y": -0.13, "H": -0.04}, "Y's_neighbours_Å": "H 1.35, Se 2.20", "gap_at_Γ_eV": {"r²SCAN+rVV10": 1.16, "PBE0-D3(BJ)": 2.35}}, "atoms_about_M_at_the_top_Å": "Se(M) 0.00 0.00 0.00; S(Y) 1.19 1.38 -1.21; Se -2.19 1.12 -0.83; H 1.08 0.66 -2.35; Se(X) 2.70 -0.91 1.10; H(H) 3.61 0.20 0.72; Ge 3.44 -2.16 -0.81; Se 5.04 2.20 -0.65; Se 5.73 0.79 2.73", "rates": {"25 °C": {"log10_prefactor_per_s": 12.4, "log10_rate_once_there_per_s": -20.3, "log10_rate_at_1_bar_per_s": -24.8, "its_range_over_the_methods": [-30.6, -17.0], "free_energy_of_reaction_eV": 0.83}, "400 °C": {"log10_prefactor_per_s": 12.1, "log10_rate_once_there_per_s": -2.4, "log10_rate_at_1_bar_per_s": -8.4, "its_range_over_the_methods": [-11.0, -5.0], "free_energy_of_reaction_eV": 1.38}, "900 °C": {"log10_prefactor_per_s": 12.0, "log10_rate_once_there_per_s": 3.7, "log10_rate_at_1_bar_per_s": -2.7, "its_range_over_the_methods": [-4.1, -0.7], "free_energy_of_reaction_eV": 2.06}}}}], "run_times": ["r²SCAN+rVV10 relaxation of the film alone, in VASP, 5 runs (102 atoms): 829 to 2,407 s each on 16 vCPUs (AMD EPYC, Intel Xeon).", "a search for the reaction's paths with the learned potential PET-MAD and D3(BJ), 5 runs (105 atoms): 1,273 to 6,773 s each on 8 vCPUs (AMD EPYC, Intel Xeon).", "r²SCAN+rVV10 search for the saddle and its two sides, in VASP, with the learned potential PET-MAD choosing the steps, 7 runs (105 atoms): 9,193 to 29,168 s each on 16 vCPUs (AMD EPYC, Intel Xeon).", "r²SCAN+rVV10 relaxation of the products, in VASP, with the learned potential PET-MAD choosing the steps, 7 runs (105 atoms): 754 to 1,872 s each on 16 vCPUs (AMD EPYC, Intel Xeon).", "single points in r²SCAN+rVV10, then rev-vdW-DF2, then r²SCAN, then PBE0-D3(BJ), in VASP, 20 runs (3 to 105 atoms): 213 to 13,484 s each on 16 vCPUs (AMD EPYC, Intel Xeon).", "r²SCAN+rVV10 vibrations of the reacting atoms, by finite differences, in VASP, 20 runs (102 to 105 atoms): 1,970 to 9,149 s each on 16 vCPUs (AMD EPYC, Intel Xeon).", "r²SCAN+rVV10 single points with no spin, opposed spins and as a triplet, in VASP, 10 runs (105 atoms): 1,493 to 2,342 s each on 16 vCPUs (AMD EPYC, Intel Xeon).", "r²SCAN+rVV10 relaxation of the film once the gas is taken out, in VASP, with the learned potential PET-MAD choosing the steps, 5 runs (102 atoms): 872 to 2,427 s each on 16 vCPUs (AMD EPYC, Intel Xeon).", "r²SCAN+rVV10 relaxation and vibrations of the free gas, in VASP (3 atoms): 383 s on 16 vCPUs (AMD EPYC)."]}